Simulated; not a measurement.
{"formula": "GaAl7N8", "space_group": "Cm", "property": "a dopant's or impurity's charge states, levels and formation energy", "of": {"defect": "Er on Al's site", "site": ["Al", "2a", 0.5827, 0, 0.666]}, "series": ["Guests on Al's site in GaAl7N8 (Cm)", "Er on Al's site in different crystals"], "results": {"r²SCAN": {"method": {"name": "r²SCAN supercell at one k-point, searched from several starting structures in PBEsol, corrected for its size, and set against HSE06's band edges, with the energies of the states that are stable or nearly so from a larger supercell of 128 atoms, with the 4f electrons of Er held in the core, as many as Er³⁺ has", "program": "VASP 6.6.1 for the supercells and the alignment of the band edges, and our DFT code for the host's permittivities, gap in HSE06 and competing phases, with our own scripts for the search, the relaxations and the size correction", "known_error": "As it's run here, against 16 measured levels of s and p elements on a site (12 in Si or Ge), this method was 0.09 eV off on average, or 7% of the gap (34% at worst), where guessing mid-gap is 31% off. That passed our mark. It gave no value for 2 more. The tests of the method as it's run here weren't blind: the calculation, and our rules for which values count, were refined after results on those cases had been seen, though nothing was fitted to them. Any level at which the 4f shell of Er gains or loses an electron is missing, and so is any charge that needs one. Localised holes have come out as much as 0.8 eV too deep, which for Zn in Ga₂O₃ was 108% of the measured depth. Formation energies were checked only for 8 interstitial 3d metals in Si, and were 0.43 eV (16%) from measured ones on average, and mostly too low.", "formation_energies": "They are VASP's, all raised by 0.24 eV, which is our DFT code's difference from it on single points at a charge of 0, each with its own elements. That is because VASP's PAW files here are lighter."}, "values": {"host_band_gap_in_HSE06_eV": 5.23, "stable_charges": [1, 0], "further_charges_may_be_stable": true, "transition_levels": [{"charges": "+1/0", "rests_on": "the carrier's orbital in the distorted cell without it, which avoids self-interaction", "above_valence_band_eV": 0.42, "below_conduction_band_eV": 4.81, "kind": "hole localised at the defect"}], "formation_energy_with_fermi_level_at_valence_band_top_eV": {"+1": 0.85, "0": 1.27, "-1": 7.15}, "formation_energy_with_fermi_level_in_mid_gap_eV": null, "growth_for_these_energies": {"chemical_potentials_from_elements_at_0_K_eV": {"Er": 0.0, "Al": 0.0}}, "unpaired_electrons_outside_4f_shells": {"+1": 1, "0": 0}, "capture_of_a_carrier": {"charge_before": 1, "captures": "electron", "zero_phonon_line_eV": 4.81, "relaxation_energy_eV": 0.59, "mean_phonon_energy_meV": 69, "huang_rhys_factor": 8.4, "classical_barrier_to_nonradiative_capture_eV": 7.63, "emission_peak_if_radiative_eV": 4.23, "emission_width_at_300_K_eV": 0.51}}, "bader_charges": {"method": "Bader's partition of r²SCAN's density in our DFT code, on VASP's structures and spins, in units of e. They are usually much smaller than formal charges.", "by_the_cell's_charge": {"0": {"guest": 1.89, "atom_that_it_replaces": 2.5, "nearest_neighbours": [{"element": "N", "count": 4, "mean_charge": -2.3, "in_the_perfect_crystal": -2.45}]}}}, "second_code": {"method": "Our DFT code repeated the stable states in r²SCAN as single points on VASP's structures and spins, with its own PAW files and its own energies of the elements. It then searched each for a lower electronic state, with the spin free and the atoms held. The structures, the band edges, any change in a larger supercell and any hydrogen-like estimate are taken from the first calculation, so those aren't checked. For a localised carrier only the closed shell at its structure was repeated, since its energy is taken from that.", "levels_above_valence_band": {"(+1/0)": {"VASP_eV": 0.42, "dft_eV": 0.4, "difference_as_percent_of_the_gap": -0.2}}, "search_by_charge": {"0": "It found no state more than 0.05 eV lower."}}}, "HSE06": {"method": {"name": "HSE06 supercell at one k-point, with the atoms relaxed from where r²SCAN left them after a search in PBEsol, and corrected for its size, with r²SCAN's changes of energy in a larger supercell of 128 atoms, with the 4f electrons of Er held in the core, as many as Er³⁺ has", "program": "Our DFT code, after the semilocal runs in VASP 6.6.1, with our own scripts for the search, the relaxations and the size correction", "known_error": "As it's run here, against 18 measured levels of s and p elements on a site (13 in Si or Ge), this method was 0.08 eV off on average, or 9% of the gap (36% at worst), and mostly too high, where guessing mid-gap is 32% off. That passed our mark. The tests of the method as it's run here weren't blind: the calculation, and our rules for which values count, were refined after results on those cases had been seen, though nothing was fitted to them. Any level at which the 4f shell of Er gains or loses an electron is missing, and so is any charge that needs one. It usually binds a localised hole less deeply than the study in r²SCAN does."}, "values": {"stable_charges": null, "transition_levels": null}}, "DD-RSH-CAM": {"method": {"name": "DD-RSH-CAM supercell at one k-point, with the atoms relaxed from where r²SCAN left them after a search in PBEsol, and corrected for its size, with r²SCAN's changes of energy in a larger supercell of 128 atoms, with the 4f electrons of Er held in the core, as many as Er³⁺ has", "program": "Our DFT code, after the semilocal runs in VASP 6.6.1, with our own scripts for the search, the relaxations and the size correction", "known_error": "As it's run here, against 16 measured levels of s and p elements on a site (13 in Si or Ge), this method was 0.10 eV off on average, or 10% of the gap (42% at worst), and mostly too high, where guessing mid-gap is 31% off. That passed our mark. It gave no value for 2 more. The tests of the method as it's run here weren't blind: the calculation, and our rules for which values count, were refined after results on those cases had been seen, though nothing was fitted to them. Any level at which the 4f shell of Er gains or loses an electron is missing, and so is any charge that needs one. Localised holes have come out over 1 eV too deep, which for Li in MgO is over 150% of the measured depth."}, "values": {"host_band_gap_eV": 5.99, "stable_charges": [1, 0], "further_charges_may_be_stable": true, "transition_levels": [{"charges": "+1/0", "above_valence_band_eV": 0.71, "below_conduction_band_eV": 5.28}], "capture_of_a_carrier": {"charge_before": 1, "captures": "electron", "zero_phonon_line_eV": 5.28, "relaxation_energy_eV": 0.77, "mean_phonon_energy_meV": 69, "huang_rhys_factor": 11.1, "classical_barrier_to_nonradiative_capture_eV": 6.66, "emission_peak_if_radiative_eV": 4.52, "emission_width_at_300_K_eV": 0.58}}}}, "agreement": "The functionals r²SCAN and DD-RSH-CAM agree that this defect can turn positive (a donor level), and that it is stable at a charge of +1 and 0. A level counts here however deep it is, and needn't dope the crystal. Further charges may be stable in each. The defect has no settled list of charges in HSE06. The one level that can be compared is (+1/0): r²SCAN and DD-RSH-CAM put it 8% and 12% of the way up their gaps, and differ by 4% of the gap. Levels that aren't settled in HSE06 are left out of this comparison, and may differ more. These results aren't independent: the hybrids start from r²SCAN's structures and spins, or from each other's, and try no other charge, and r²SCAN takes HSE06's band edges.", "explaining_quantities": {"about": "These are for the first supercell, and the charges that came out stable, except those whose energy is only an estimate. Each functional relaxes from the last one's structure, and stops once it's predicted to gain under 8 meV more (16 in r²SCAN, after its first step), so distances may be a few hundredths of an Å off its own minimum, or still the last one's. One k-point can split bonds that should be equal, by as much as 6% for a soft centre in a narrow gap, and so a splitting of that size doesn't show a real distortion. A guest's move off its site may be false too. Orbitals are Kohn–Sham ones at the supercell's one k-point, which misses the band edges, and count from that functional's own valence-band top with no correction for the cell's charge, so they aren't transition levels. The nearest atoms needn't all be bonded.", "host_band_edges_on_r²SCAN's_structure_with_the_mean_potentials_aligned": {"r²SCAN": {"valence_band_top_eV": 0.0, "conduction_band_bottom_eV": 4.48}, "HSE06": {"valence_band_top_eV": -0.63, "conduction_band_bottom_eV": 4.59}}, "host_static_permittivity_in_r²SCAN_principal_values": [8.0, 8.0, 9.3], "r²SCAN": {"moments_and_shares": "within VASP's atomic spheres", "nearest_atoms_of_the_replaced_atom_Å": {"N": [1.89, 1.89, 1.89, 1.91]}, "by_charge": {"+1": {"nearest_atoms_Å": {"N": [2.13, 2.13, 2.18, 2.19]}, "guest_off_its_site_Å": 0.16, "largest_move_of_a_host_atom_Å": 0.43, "percent_of_the_trapped_carrier_on_the_guest": 28}, "0": {"no_atom_moved_in_this_functional": true, "nearest_atoms_Å": {"N": [2.13, 2.14, 2.14, 2.17]}, "guest_off_its_site_Å": 0.06, "largest_move_of_a_host_atom_Å": 0.26, "the_cell's_moment_μB": 0, "highest_filled_orbital": {"eV": -0.14, "percent_on_the_guest": 12}, "lowest_empty_orbital": {"eV": 5.36, "percent_on_the_guest": 3}}}}, "HSE06": {"moments_and_shares": "Hirshfeld's and Voronoi's, in our DFT code", "nearest_atoms_of_the_replaced_atom_Å": {"N": [1.89, 1.89, 1.89, 1.91]}, "by_charge": {"0": {"is_settled": false, "nearest_atoms_Å": {"N": [2.16, 2.16, 2.16, 2.2]}, "guest_off_its_site_Å": 0.05, "largest_move_of_a_host_atom_Å": 0.28, "the_cell's_moment_μB": 0, "highest_filled_orbital": {"eV": -0.17, "percent_on_the_guest": 2}, "lowest_empty_orbital": {"eV": 6.13, "percent_on_the_guest": 2}}}}, "DD-RSH-CAM": {"moments_and_shares": "Hirshfeld's and Voronoi's, in our DFT code", "nearest_atoms_of_the_replaced_atom_Å": {"N": [1.89, 1.89, 1.89, 1.91]}, "by_charge": {"+1": {"nearest_atoms_Å": {"N": [2.14, 2.14, 2.2, 2.22]}, "guest_off_its_site_Å": 0.15, "largest_move_of_a_host_atom_Å": 0.46, "the_cell's_moment_μB": 1, "moment_on_the_guest_μB": 0.09, "highest_filled_orbital": {"eV": -0.25, "percent_on_the_guest": 1}, "lowest_empty_orbital": {"eV": 2.2, "percent_on_the_guest": 10}}, "0": {"nearest_atoms_Å": {"N": [2.15, 2.16, 2.16, 2.2]}, "guest_off_its_site_Å": 0.06, "largest_move_of_a_host_atom_Å": 0.28, "the_cell's_moment_μB": 0, "highest_filled_orbital": {"eV": -0.2, "percent_on_the_guest": 2}, "lowest_empty_orbital": {"eV": 6.98, "percent_on_the_guest": 2}}}}}, "structure": {"host": {"relaxed_in": "r²SCAN", "relaxed_by": "our DFT code", "cell": {"a": 10.019, "b": 6.231, "c": 7.364, "beta": 132.87}, "sites": [["Ga", "2a", 0, 0, 0], ["Al", "2a", 0.0854, 0, 0.6667], ["Al", "2a", 0.5012, 0, 0.0005], ["Al", "2a", 0.5827, 0, 0.666], ["Al", "4b", 0.2511, 0.2502, 0.5008], ["Al", "4b", 0.3348, 0.2494, 0.1681], ["N", "2a", 0.3109, 0, 0.0007], ["N", "2a", 0.3929, 0, 0.6667], ["N", "2a", 0.8052, 0, 1], ["N", "2a", 0.8928, 0, 0.6602], ["N", "4b", 0.0613, 0.2506, 0.5008], ["N", "4b", 0.1471, 0.2548, 0.1709]], "starting_structure": "an ordered model of a disordered alloy, made by putting other elements into a structure from the Materials Project or the Crystallography Open Database and relaxing it with the learned potential PET-OMat"}, "defect_in_r²SCAN": {"supercell_vectors_Å": [[-5.009, -6.231, -5.396], [5.009, -6.231, 5.396], [-5.01, -6.231, 5.398]], "the_16_nearest_atoms_from_the_guest_by_charge_Å": {"+1": [["N", 0.56, -1.73, -1.11], ["N", 0.56, 1.73, -1.11], ["N", 0.56, 0.0, 2.11], ["N", -2.19, 0.0, -0.09], ["N", 2.93, 0.0, -0.14], ["Ga", 2.53, 0.0, 1.76], ["Al", 2.43, -1.61, -1.04], ["Al", 2.43, 1.62, -1.04], ["Al", -0.1, -3.17, -0.12], ["Al", -0.1, 3.17, -0.12], ["Al", -0.14, -1.65, 2.72], ["Al", -0.14, 1.65, 2.72], ["Al", -2.69, 0.0, 1.72], ["Al", -2.66, -1.56, -1.01], ["Al", -2.66, 1.57, -1.01], ["Al", -0.11, -1.59, -2.83]], "0": [["N", 0.57, 0.0, 2.05], ["N", 0.65, 1.76, -1.01], ["N", 0.65, -1.77, -1.01], ["N", -2.17, 0.0, 0.01], ["N", 3.02, 0.0, -0.04], ["Ga", 2.5, 0.0, 1.86], ["Al", 2.5, 1.61, -0.93], ["Al", 2.5, -1.61, -0.93], ["Al", -0.04, 1.6, -2.73], ["Al", -0.04, -1.6, -2.73], ["Al", -0.02, 3.17, -0.01], ["Al", -0.02, -3.17, -0.01], ["Al", -2.61, 1.57, -0.9], ["Al", -2.61, -1.57, -0.9], ["Al", -2.61, 0.0, 1.83], ["Al", -0.04, 1.58, 2.78]]}}}, "notes": {"on all the methods": ["Charges from +1 to −2 were calculated, in a supercell of 64 atoms whose images lie 9.6 Å apart. There, at one mean-value k-point, away from Γ, VASP relaxed 108 defect structures with PBEsol, and then, with r²SCAN, the best at each charge that the defect held. A relaxation stops, often at its first step in the second functional, once it is predicted to gain under 4 meV more in the first or 8 meV in the second (16 after its first step), and that gain is counted. One that runs out of steps may have up to 50 meV left. The size correction (after Kumagai and Oba) uses a static permittivity of 8.0 to 9.3 by axis. Of the structures in PBEsol, 4 began from random distortions on the reported site, at a charge of 0. Where PBEsol left other forms near the best there, the lowest few were relaxed in r²SCAN too. Last, one in PBEsol began from the best structure of a nearby charge. That stage found no clearly lower state that is counted. Each of three sites of Al had its own search through the charges. The numbers here are for the site Al3, on which the defect costs least in r²SCAN, to within 0.1 eV, in mid-gap. Of the five sites that Al has, only three were calculated.", "An electron that might trap itself beside it wasn't sought.", "An element's sites are numbered in the order in which the structure lists them.", "Every value leaves out spin–orbit coupling, which in r²SCAN hardly changes the host's gap.", "The host was relaxed with its symmetry kept. On a coarser k-mesh that both codes took, VASP's gap with the supercell's PAW files differs from our DFT code's in HSE06 by −0.008 eV (−0.2%), and in DD-RSH-CAM by −0.045 eV (−0.7%). The conduction-band bottom is set by our DFT code's gap, so depths below it from VASP's cells would change by as much against VASP's own.", "DD-RSH-CAM's share of exact exchange comes from the electronic permittivity in r²SCAN, and wasn't made self-consistent. Fitted to the screening in the random-phase approximation on r²SCAN's bands, its inverse range is 1.44 Å⁻¹.", "The search can still miss a lower structure. In 91 settled defects of a random sample, twelve further random starting structures at each charge that they held lowered the least energy at some Fermi level by over 0.1 eV in 11, in r²SCAN's first supercell. The median of those falls was 0.4 eV (17% of the gap), and the largest 1.9 eV. Counting unstable charges too, 27 of 424 states fell by over 0.1 eV. This record's values include no such further random structures.", "To scale any error here, 0.1 eV is 1.9% of this crystal's gap in HSE06. The tests and other runs of ours that the methods' notes cite mostly used earlier builds of the programs."], "on r²SCAN": ["Aligned by the mean electrostatic potential, HSE06's valence-band top lies 0.63 eV below r²SCAN's, and its conduction-band bottom 0.11 eV above r²SCAN's, whose gap is 4.48 eV with the supercell's settings. Unless it is said below, a deep level stays put while those edges move, so its depth changes by that edge's shift.", "With r²SCAN, VASP also relaxed the states that are stable or nearly so in a larger supercell, of 128 atoms whose images lie 11.8 Å apart, and corrected them likewise. That changed their energies by −0.03 eV at +1 with the hole trapped and +0.06 eV at 0. The results include those changes, while the structures and the relaxation that follows a capture are the first cell's. Any other charge takes the change of the nearest one that was repeated without a trapped carrier. Counting from the valence-band top, the first cell alone gave (+1/0) at 0.33 eV.", "At the level (+1/0) the hole is localised on and around one N (one with 2 Al, 1 Er and 1 Ga neighbours). Its energy is taken from the orbital that it empties, in the distorted cell with that orbital filled, since r²SCAN would spread it out, and moves with the valence-band top from r²SCAN to HSE06.", "At a charge of 0, it has 4 N at 2.13 to 2.17 Å, where Al had 4 N at 1.89 Å. At a charge of +1 the defect has the localised hole. 43% of its orbital is on one N, with 28% on one Er nearby. The N's 2 bonds to Al, of 1.85 Å, lengthen by 0.05 Å, its bond to Ga, of 1.93 Å, lengthens by 0.06 Å, and its bond to Er, of 2.13 Å, lengthens by 0.05 Å.", "At a charge of +1 the defect can capture an electron from the conduction-band bottom, which frees 4.81 eV. The atoms then move, by 2.0 amu^½ Å in mass-weighted distance, and give 0.59 eV to phonons, so the emission peaks at 4.23 eV. Of that relaxation, 0.20 eV is the correction for the cell's size, mostly for the ions' polarisation beyond it. The motion and its forces are only those within the cell. By the forces that set off that motion, the phonons' mean energy is 69 meV, and so the Huang–Rhys factor is 8.4. That makes the band 0.47 eV wide at half its height in the cold, and 0.51 eV at 300 K. The two states' parabolas cross 7.6 eV up, which is the classical barrier to capture without light. Any error in HSE06's gap passes into these energies. Stiff modes rule the phonons' mean energy, so the Huang–Rhys factor is a lower bound. This isn't the light of a transition within Er's own d or f shells, which wasn't calculated. In our tests of an earlier version of this method in GaN, emission peaks were 0.15 to 0.9 eV too low, or 4 to 26% of its gap.", "The 4f electrons of Er are held in the core, so any band edge, level or trapping that they would bring is left out. The search stops at a charge of +1, though the defect may have more electrons to lose. So a level may be missing, and the formation energy too high where the Fermi level is low. Runs beyond it were made, but some didn't settle or moved atoms too far out for this cell.", "The levels on the other sites are only for information, and are from r²SCAN's energies in the first supercell, counted from HSE06's valence-band top. On Al5 it costs 0.02 eV more in mid-gap, and has (+1/0) at 0.34 eV. On Al4 it costs 0.09 eV more in mid-gap, and has (+1/0) at 0.33 eV.", "These numbers aren't settled, and are only for information. In mid-gap the formation energy came out at 1.27 eV.", "With the Fermi level at the valence-band top, the formation energy is 13.04 eV at a charge of −2. By these runs that charge is never stable, and in a larger cell the defect may not keep it.", "The supercell's shape and volume were held, and the strain around this Er reaches its images, so the formation energies may be too high or too low.", "HSE06 often makes so wide a gap too narrow, by a few tenths of an eV or, in the widest, by over 2 eV, so levels may lie further from one edge or both than is given, and one just inside the true gap may be missed. The edges' error also passes into the formation energies of charged states, and of those with a shallow or localised carrier.", "The formation energies count from the elements at 0 K, and not from a real growth, since a compound that limits that is held out so that predictions can be checked on it. So they don't tell how readily the defect forms, and may be below zero.", "Only the nearest neighbours are listed, so longer bonds may be left out."], "on HSE06": ["Our DFT code then relaxed the perfect cell and four of the defect's structures in HSE06, on the same lattice. The perfect cell's atoms moved by up to 0.01 Å, which gained 0.01 eV, and the defect's structures were given the same moves beforehand. The valence-band top and the gap of 5.23 eV are HSE06's by our DFT code for the crystal's own cell, whose atoms were relaxed likewise, but on a k-mesh and with its symmetry kept. That hardly changed the gap.", "At each structure's end our DFT code searched for a lower electronic state, with the net spin free. The atoms were held in that search, so it can miss a state that is lower only once they have moved. For the states that count it found none more than 0.03 eV lower.", "With r²SCAN, VASP also relaxed the states that are stable or nearly so in a larger supercell, of 128 atoms whose images lie 11.8 Å apart, and corrected them likewise. That changed their energies by −0.03 eV at +1 and +0.06 eV at 0. HSE06 wasn't run in that cell, and its energies at those charges are given the same changes. Any other charge takes the change of the nearest one that was repeated without a trapped carrier. Where its own hole is spread and not trapped, that state takes the change of the one without it.", "Its levels in HSE06 aren't settled, since the study in r²SCAN, with self-interaction taken out, traps a hole on it, and the hybrid binds it less than that study does, and by under 0.6 eV if at all, starting from a structure from that study.", "Counting from the valence-band top, the study from r²SCAN's energies, in the same gap, has (+1/0) at 0.42 eV. That study's energy at a charge of +1 isn't plain r²SCAN's, whose self-interaction tends to spread a carrier. The trapped hole's energy is taken from its orbital, as calculated in the same structure without that carrier.", "These further numbers aren't settled. By HSE06's own states, at +1, 0, −1 and −2, (+1/0) lies 0.11 eV above the valence-band top."], "on DD-RSH-CAM": ["Our DFT code then relaxed the perfect cell and four of the defect's structures in DD-RSH-CAM, on the same lattice. The perfect cell's atoms moved by up to 0.01 Å, which gained 0.00 eV, and the defect's structures were given the same moves beforehand. The valence-band top and the gap of 5.99 eV are DD-RSH-CAM's by our DFT code for the crystal's own cell, whose atoms were relaxed likewise, but on a k-mesh and with its symmetry kept. That hardly changed the gap. DD-RSH-CAM's share of exact exchange falls from 100% at short range to 23% at long range, which is the inverse of the crystal's electronic permittivity, and is half way between at 0.3 Å.", "At each structure's end our DFT code searched for a lower electronic state, with the net spin free. The atoms were held in that search, so it can miss a state that is lower only once they have moved. For the states that count it found none more than 0.03 eV lower.", "With r²SCAN, VASP also relaxed the states that are stable or nearly so in a larger supercell, of 128 atoms whose images lie 11.8 Å apart, and corrected them likewise. That changed their energies by −0.03 eV at +1 and +0.06 eV at 0. DD-RSH-CAM wasn't run in that cell, and its energies at those charges are given the same changes. Any other charge takes the change of the nearest one that was repeated without a trapped carrier. Where its own hole is spread and not trapped, that state takes the change of the one without it.", "As the Fermi level rises through the gap, the defect's charge goes from +1 to 0. (+1/0) lies 0.71 eV above the valence-band top and 5.28 eV below the conduction-band bottom. No negative state was found to be stable in the gap (though the crossing (0/−1) lies only 0.45 eV inside the conduction band).", "Counting from the valence-band top, the study from r²SCAN's energies, in HSE06's gap of 5.2 eV, has (+1/0) at 0.42 eV. That puts (+1/0) 4.81 eV below HSE06's conduction-band bottom. That study's energy at a charge of +1 isn't plain r²SCAN's, whose self-interaction tends to spread a carrier. The trapped hole's energy is taken from its orbital, as calculated in the same structure without that carrier.", "At a charge of 0, it has 4 N at 2.15 to 2.20 Å, where Al had 4 N at 1.90 Å. At a charge of +1, with one unpaired electron and 65% of the atoms' spin on one N, it has 4 N at 2.14 to 2.22 Å, where Al had 4 N at 1.90 Å.", "The defect's own relaxation in DD-RSH-CAM gained 0.04 eV at +1, 0.02 eV at 0, 0.03 eV at −1 and 0.04 eV at −2. With self-interaction taken out, the study in r²SCAN traps a hole 0.42 eV from the valence-band top, at a charge of +1. Methods can differ by half an eV or more on such a carrier, even on one structure.", "At a charge of +1 the defect can capture an electron from the conduction-band bottom, which frees 5.28 eV. The atoms then move, by 2.1 amu^½ Å in mass-weighted distance, and give 0.77 eV to phonons, so the emission peaks at 4.52 eV. Of that relaxation, 0.20 eV is the correction for the cell's size, mostly for the ions' polarisation beyond it. The motion and its forces are only those within the cell. By the forces that set off that motion, the phonons' mean energy is 69 meV, and so the Huang–Rhys factor is 11. That makes the band 0.54 eV wide at half its height in the cold, and 0.58 eV at 300 K. The two states' parabolas cross 6.7 eV up, which is the classical barrier to capture without light. Any error in DD-RSH-CAM's gap passes into these energies. Stiff modes rule the phonons' mean energy, so the Huang–Rhys factor is a lower bound. This isn't the light of a transition within Er's own d or f shells, which wasn't calculated. This hybrid's light, as it's calculated here, wasn't checked against measurement.", "The 4f electrons of Er are held in the core, so any band edge, level or trapping that they would bring is left out. The search stops at a charge of +1, though the defect may have more electrons to lose. So a level may be missing where the Fermi level is low. Runs beyond it were made, but some didn't settle or moved atoms too far out for this cell.", "The levels on the other sites are only for information, and are from r²SCAN's energies in the first supercell, counted from HSE06's valence-band top. On Al5 it costs 0.02 eV more in mid-gap, and has (+1/0) at 0.34 eV. On Al4 it costs 0.09 eV more in mid-gap, and has (+1/0) at 0.33 eV.", "The search can miss holes that are trapped on separate anions, and the hybrid was given a further start for them only where its notes say so, on one choice of atoms. So a state with several holes may lie lower than any here, by some tenths of an eV or more, which would move or add levels on the valence band's side.", "Only the nearest neighbours are listed, so longer bonds may be left out."]}, "run_times": ["HSE06 single point, with a search for lower states, in our DFT code (64 atoms): 99 s on 8 vCPUs (AMD EPYC).", "HSE06 relaxation, with a search for lower states, in our DFT code, 5 runs (64 atoms): 53 to 833 s each on 8 vCPUs (AMD EPYC, Intel Xeon).", "HSE06 band edges of the host in our DFT code (16 atoms): 16 s on 16 vCPUs (AMD EPYC).", "HSE06 relaxation of the host's own cell in our DFT code (16 atoms): 155 s on 8 vCPUs (Intel Xeon).", "HSE06 band edges of the host in our DFT code (16 atoms): 84 s on 8 vCPUs (Intel Xeon).", "DD-RSH-CAM single point, with a search for lower states, in our DFT code, 2 runs (64 atoms): 124 to 141 s each on 8 vCPUs (AMD EPYC, Intel Xeon).", "DD-RSH-CAM relaxation, with a search for lower states, in our DFT code, 5 runs (64 atoms): 70 to 493 s each on 8 vCPUs (AMD EPYC).", "DD-RSH-CAM band edges of the host in our DFT code (16 atoms): 28 s on 16 vCPUs (AMD EPYC).", "DD-RSH-CAM relaxation of the host's own cell in our DFT code (16 atoms): 94 s on 8 vCPUs (AMD EPYC).", "DD-RSH-CAM band edges of the host in our DFT code (16 atoms): 79 s on 8 vCPUs (AMD EPYC).", "r²SCAN single point, with a search for lower states, in our DFT code, 3 runs (64 atoms): 20 to 48 s each on 8 vCPUs (AMD EPYC, Intel Xeon).", "r²SCAN single point of a reference in our DFT code, 2 runs (1 to 2 atoms): 3 to 5 s each on 8 vCPUs (AMD EPYC)."]}